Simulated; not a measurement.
{"formula": "ZnCl2", "space_group": "I-42d", "property": "effective masses", "method": {"name": "r²SCAN+rVV10 without spin–orbit coupling or phonons, as the bare bands' conductivity masses, averaged over each edge's carriers at 300 K", "program": "The DFT code and BoltzTraP2 26.3.1", "known_error": "In our tests against HSE06 with spin–orbit coupling, r²SCAN's mean masses were 8% off for the electrons of 12 semiconductors and 13% off for the holes of nine, which were mostly too light."}, "notes": ["A carrier's mass is the harmonic mean over directions.", "The distance to the next band is the least at one k-point, among the states within 0.1 eV of the edge.", "The remaining notes are on the crystal's structure and ground state.", "The gap of a halide in r²SCAN+rVV10 is typically 25 to 35% too narrow, by our tests."], "values": {"electron_mass_mₑ": 0.44, "electron_masses_by_direction_mₑ": {"in the ab plane": 0.44, "along c": 0.44}, "electron_density_of_states_mass_mₑ": 0.43, "effective_density_of_conduction_states_at_300_K_per_cm3": 7.1e+18, "conduction_bottom_at": "Γ", "distance_to_the_next_conduction_band_eV": 2.02, "hole_mass_mₑ": 2.0, "hole_masses_by_direction_mₑ": {"in the ab plane": 2.0, "along c": 1.9}, "hole_density_of_states_mass_mₑ": 3.2, "effective_density_of_valence_states_at_300_K_per_cm3": 1.4e+20, "valence_top_at": "Γ", "distance_to_the_next_valence_band_eV": 0.0}, "structure": {"cell": {"a": 5.287, "c": 10.303}, "sites": [["Zn", "4a", 0, 0, 0], ["Cl", "8d", 0.2503, 0.25, 0.125]], "relaxed_in": "r²SCAN+rVV10", "starting_structure": "a calculated one from the Materials Project"}, "ground_state": {"method": "r²SCAN+rVV10", "program": "dft", "energy_above_hull_meV_per_atom": 0, "magnetic_order": "none"}, "run_times": {"this_property": ["r²SCAN+rVV10 single point with band energies, 2 runs (6 atoms, 75 k-points): 5 s (bands at 8 k-points) and 8 s (bands at 48 k-points) on 4 vCPUs (AMD EPYC).", "r²SCAN+rVV10 single point with band energies, 4 runs (6 atoms, 75 k-points): from 7 s to 11 s (both of those: bands at 320 k-points) on 16 vCPUs (AMD EPYC), summing to 35 s.", "BoltzTraP2, band interpolation and Boltzmann transport (6 atoms, 5 bands, 491 irreducible k-points): 35 s on 4 vCPUs (Intel Xeon).", "Together these used 13 vCPU-minutes."]}}